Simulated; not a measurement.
{"formula": "AgAuSe", "space_group": "C2/m", "property": "relaxed structure and formation energy", "method": {"name": "r²SCAN", "program": "dft", "known_error": "On compounds other than oxides and halides in our tests, it missed measured formation enthalpies by 0.06 eV per atom and volumes by 1.6% on average. Its competing phases and elements may have used one too. Put on one zero, their energies agreed within 0.13 meV per atom in nine of ten, but about one magnetic run in fifty ended in another state."}, "notes": ["A learned potential took the relaxation's first steps, and DFT finished it. No distortion of lower symmetry was looked for, except any that an order of spins or orbitals brings, so the crystal may be unstable against one.", "The values with spin–orbit coupling rest on a further run, with no atom moved. All the others leave it out.", "The hull is built from a list of measured and predicted phases of these elements, in the same method. Most of those were relaxed by a learned potential and then loosely by DFT, which in a few left the potential's cell as it was.", "In our tests the cohesive energies of 22 transition metals missed by 0.4 eV per atom on average, and a compound carries its elements' errors in proportion.", "The states at the Fermi level are averaged over about 0.1 eV.", "The formation energy is relative to fcc Ag, fcc Au and trigonal Se.", "r²SCAN puts Cu's and Ag's filled d levels too high, so such a compound's gap is typically 0.6 to 1.1 eV too narrow, and can close."], "values": {"formation_energy_eV_per_atom": -0.125, "energy_above_hull_meV_per_atom": 7, "cohesive_energy_eV_per_atom": 3.07, "band_gap_eV": 0.0, "states_at_fermi_level_per_eV_per_atom": 0.06, "unenhanced_sommerfeld_coefficient_mJ_per_K2_per_mol_of_atoms": 0.15, "density_g_per_cm3": 9.22, "volume_Å3_per_atom": 23.04, "magnetic_order": "none", "formation_energy_with_spin_orbit_eV_per_atom": -0.117, "band_gap_with_spin_orbit_eV": 0.0, "states_at_fermi_level_with_spin_orbit_per_eV_per_atom": 0.07, "dimensions_of_bonding": 3, "is_polar": false, "nearest_neighbours_Å": {"Au–Se": 2.46, "Ag–Se": 2.69}, "neighbours": {"Ag": "4 Se (1 at 2.69, 1 at 2.79 and 2 at 3.53 Å), 2 Ag at 2.81 and 2.86 Å and 4 Au (2 at 2.84 and 2 at 3.02 Å) [1 more Se at 3.97 Å]", "Au": "2 Se at 2.46 Å (180° apart) and 4 Ag (2 at 2.84 and 2 at 3.02 Å)", "Se": "2 Au at 2.46 Å and 4 Ag (1 at 2.69, 1 at 2.79 and 2 at 3.53 Å)"}, "shortest_distances_of_other_pairs_Å": {"Au–Au": 3.36}, "lowest_mixture_of_other_formulas": [{"formula": "Ag3AuSe2", "space_group": "I4_132", "share_of_atoms": 0.6, "formation_energy_eV_per_atom": -0.148, "structure_is_from": "the Materials Project"}, {"formula": "AuSe", "space_group": "C2/m", "share_of_atoms": 0.267, "formation_energy_eV_per_atom": -0.132, "structure_is_from": "the Materials Project"}, {"formula": "AgAu3", "space_group": "Pm-3m", "share_of_atoms": 0.133, "formation_energy_eV_per_atom": -0.06, "structure_is_from": "the Materials Project"}], "energy_above_that_mixture_meV_per_atom": 7}, "structure": {"cell": {"a": 7.725, "b": 6.711, "c": 5.434, "beta": 101.01}, "sites": [["Ag", "4i", 0.0539, 0, 0.2668], ["Au", "4e", 0.25, 0.25, 0], ["Se", "4i", 0.3005, 0, 0.6901]], "relaxed_in": "r²SCAN", "before_relaxation": {"source": "a calculated one from the Alexandria database", "space_group": "C2/m", "cell": {"a": 7.847, "b": 6.763, "c": 5.503, "beta": 101.27}, "sites": [["Ag", "4i", 0.0531, 0, 0.2671], ["Au", "4e", 0.25, 0.25, 0], ["Se", "4i", 0.2972, 0, 0.6891]]}}, "notes_on_the_results": {"notes": ["Through its 4 Se, Ag shares edges with 3 Ag, and corners with 6 Ag (Ag–Se–Ag 107 to 144°). That count leaves out Au.", "Learned potentials relaxed some other structures of this formula and put them higher, and DFT didn't calculate them, so one may still be lower. The nearest is in space group Cmme, and is estimated to lie about 15 meV per atom higher.", "The relaxed crystal is itself among the listed phases, one from Alexandria.", "No lower state came from starting with parallel spins.", "It has no gap, as the valence and conduction bands overlap, by at least 0.52 eV.", "With spin–orbit coupling it has no gap, as the valence and conduction bands overlap by at least 0.47 eV. Without it there is none, as they overlap by at least 0.52 eV. The two overlaps come from different k-points, so a change in them needn't all be the coupling's."]}, "run_times": {"relaxation_and_ground_state": ["The learned potential PET-MAD, first guess at the structure, which DFT may not use (6 atoms): 14 s on 4 vCPUs (Intel Xeon).", "r²SCAN single point, 5 runs (6 atoms): from 6 s (256 k-points, light settings) to 27 s (256 k-points, spin-polarised, light settings) on 4 vCPUs, summing to 69 s.", "r²SCAN relaxation (6 atoms, 288 k-points, 6 steps): 24 s on 4 vCPUs (Intel Xeon 6975P-C).", "r²SCAN single point with band energies, 4 runs (6 atoms, 336 k-points): from 9 s (bands at 24 k-points) to 72 s (bands at 1,603 k-points) on 4 vCPUs, summing to 2.4 min.", "r²SCAN single point with density of states (6 atoms, 147 k-points, 1,176-point k-mesh for the density of states): 7 s on 4 vCPUs (AMD EPYC 9R45).", "r²SCAN+SOC single point with density of states (6 atoms, 147 k-points, 1,176-point k-mesh for the density of states): 3 s on one H100 GPU.", "r²SCAN+SOC single point with band energies (6 atoms, 147 k-points, bands at 13 k-points): 16 s on 4 vCPUs (AMD EPYC 9R45).", "Together these used 18 vCPU-minutes and 3 s of an H100."]}}